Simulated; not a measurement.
{"material": "amorphous Sn₀.₆Si₀.₄O₂ on GaN", "family": "amorphous insulators on GaN and silicon carbide", "design": {"channel": "GaN", "host": "Sn", "guest": "Si", "share": 0.4, "nitrogen": 0}, "what": "one cell of amorphous Sn₀.₆Si₀.₄O₂", "formula": "Sn22O74Si15", "method": "Quenched from the melt with the learned potential PET-MAD, which also gave the vibrations, and relaxed with its cell in r²SCAN (our DFT code). The gap with vibrations is from one snapshot, so its difference from the gap at rest is noisy. A gap is at Γ. It passes over one filled level for every 20 anions, and up to as many empty ones that are spread over fewer than ten atoms. The optical permittivity is from r²SCAN in VASP.", "check_against_measurements": {"summary": "Barriers for holes were compared with 18 photoemission values from three groups, mostly of simple oxides on GaN. A change of insulator within one group's values was 0.63 eV off, against 1.03 eV for predicting no change, but among the metal oxides alone it was hardly better than predicting no change. Barriers for electrons failed the same check (1.6 eV off, no better than no change), and oxynitrides, the interface's own dipole and the other properties are unchecked.", "properties": {"barrier for holes": {"bar": "missed, with an error in a change of 0.63 eV, where 0.5 was allowed and predicting no change gives 1.03", "least_change_taken_as_resolved": "0.65 eV"}}, "failed": {"barrier for electrons": "an error in a change of 1.63 eV, against a bar of 0.50 and 1.60 for predicting no change"}}, "known_limit": "Against 12 measured cases on GaN and SiC, ten of this method's conduction edges were within about 0.8 eV, as often high as low. MgO's was about 3 eV too low, and that of an oxide of Al and Ti 1.5 eV too high. So a change in the barrier for electrons between insulators was no better than predicting none.", "caveats": ["By our own rule, a cell is partly crystallised if its cations' strongest Bragg peak is over half a perfect crystal's. Glassy ones have 0.15 to 0.4 of it, and some lie between.", "The hybrid's gaps of these glasses can miss those of real films by about 2 eV either way. Silica's is 9.9 eV against a measured 8.9 (Afanas'ev and Stesmans, 2000), and MgO's barriers on GaN are 2.3 eV for holes and 0.1 for electrons, against a measured 1.2 and 2.8 (Supardan and colleagues, 2019)."], "quench_ps": 14.7, "partly_crystallised": false, "density_g_cm3": 4.229, "optical_permittivity_zz": 2.941, "gap_ev": {"r2scan": 2.323, "hse06": 3.39, "dielectric_dependent_pbe0": 5.015, "dielectric_dependent_pbe0_with_vibrations": 4.769}, "cations": {"Si": {"anions_around": 4.133, "median_bond_angstrom": 1.629}, "Sn": {"anions_around": 5.364, "median_bond_angstrom": 2.042}}, "largest_force_left_ev_angstrom": 0.031, "structure_from_learned_potential": {"lattice_angstrom": [[11.885, 0.0, 0.0], [0.0, 11.885, 0.0], [0.0, 0.0, 11.885]], "sites_fractional": [["O", 0.518, 0.9759, 0.6603], ["O", 0.1686, 0.6207, 0.1796], ["O", 0.7895, 0.77, 0.1147], ["Sn", 0.103, 0.3478, 0.9624], ["O", 0.3859, 0.9717, 0.1368], ["Sn", 0.2061, 0.5675, 0.7585], ["Sn", 0.7539, 0.456, 0.7277], ["O", 0.2545, 0.3498, 0.8677], ["O", 0.646, 0.446, 0.8639], ["O", 0.0444, 0.5674, 0.6858], ["O", 0.6515, 0.3625, 0.6291], ["O", 0.5691, 0.2489, 0.8077], ["O", 0.8292, 0.3118, 0.813], ["O", 0.0835, 0.7394, 0.3474], ["O", 0.3722, 0.4636, 0.4743], ["Sn", 0.7353, 0.5089, 0.2671], ["Si", 0.5971, 0.3283, 0.9193], ["Sn", 0.2031, 0.2487, 0.7294], ["O", 0.7856, 0.5849, 0.4313], ["Sn", 0.4134, 0.005, 0.7861], ["O", 0.9585, 0.3668, 0.0358], ["Si", 0.3959, 0.1846, 0.5208], ["Si", 0.753, 0.8787, 0.1936], ["Sn", 0.8141, 0.4112, 0.9761], ["O", 0.4366, 0.3882, 0.6911], ["O", 0.3069, 0.277, 0.5702], ["O", 0.3931, 0.6777, 0.3391], ["O", 0.5155, 0.1993, 0.5958], ["Sn", 0.5161, 0.8924, 0.0403], ["O", 0.0378, 0.7964, 0.1373], ["O", 0.8584, 0.3873, 0.2442], ["O", 0.9575, 0.0445, 0.7202], ["Si", 0.3918, 0.6799, 0.9678], ["O", 0.1589, 0.2223, 0.0566], ["O", 0.2469, 0.1705, 0.2561], ["O", 0.7865, 0.9622, 0.5226], ["Sn", 0.0322, 0.4332, 0.5739], ["O", 0.108, 0.0338, 0.1609], ["Si", 0.3378, 0.4252, 0.5988], ["O", 0.384, 0.7842, 0.559], ["O", 0.2134, 0.4402, 0.0669], ["Si", 0.5432, 0.3034, 0.685], ["O", 0.644, 0.9316, 0.1326], ["O", 0.8508, 0.524, 0.8486], ["O", 0.4809, 0.3414, 0.9883], ["Sn", 0.9673, 0.9238, 0.8296], ["Sn", 0.4105, 0.6319, 0.497], ["Si", 0.1339, 0.1658, 0.1764], ["Si", 0.8574, 0.6525, 0.1062], ["O", 0.6958, 0.2961, 0.0077], ["O", 0.1016, 0.5102, 0.8837], ["O", 0.4178, 0.5791, 0.0623], ["Sn", 0.6748, 0.0783, 0.5364], ["O", 0.6987, 0.1895, 0.4075], ["Sn", 0.7972, 0.3106, 0.482], ["Sn", 0.5802, 0.2806, 0.3111], ["O", 0.6785, 0.7676, 0.5177], ["O", 0.2824, 0.7626, 0.9818], ["O", 0.2372, 0.8263, 0.2212], ["O", 0.5001, 0.0089, 0.924], ["O", 0.4987, 0.7562, 0.9372], ["O", 0.5674, 0.5805, 0.5093], ["O", 0.2052, 0.4163, 0.6598], ["O", 0.4361, 0.216, 0.3929], ["Sn", 0.9798, 0.6318, 0.8441], ["Si", 0.2141, 0.8226, 0.8774], ["O", 0.5322, 0.1657, 0.2019], ["O", 0.0934, 0.4263, 0.2556], ["O", 0.3022, 0.8827, 0.7947], ["O", 0.6834, 0.3961, 0.3921], ["O", 0.0246, 0.2236, 0.2388], ["Sn", 0.4669, 0.5698, 0.2322], ["O", 0.9479, 0.6486, 0.008], ["Si", 0.2003, 0.4906, 0.1982], ["Sn", 0.9502, 0.6562, 0.3964], ["O", 0.3873, 0.937, 0.3386], ["O", 0.9176, 0.775, 0.7864], ["O", 0.9589, 0.3308, 0.4223], ["O", 0.5657, 0.4214, 0.22], ["O", 0.0666, 0.2354, 0.8342], ["O", 0.9011, 0.985, 0.9653], ["O", 0.0551, 0.2672, 0.6254], ["Sn", 0.3935, 0.0972, 0.2572], ["O", 0.1132, 0.9052, 0.9165], ["O", 0.7713, 0.5401, 0.0856], ["Si", 0.9833, 0.3462, 0.2826], ["O", 0.0524, 0.5396, 0.4535], ["Sn", 0.3538, 0.4382, 0.9741], ["O", 0.3407, 0.0628, 0.5261], ["O", 0.3467, 0.5805, 0.8738], ["O", 0.3258, 0.4711, 0.2441], ["O", 0.8557, 0.9672, 0.199], ["O", 0.3292, 0.5702, 0.6419], ["Sn", 0.9856, 0.9475, 0.1016], ["Si", 0.3652, 0.8586, 0.2247], ["Sn", 0.9255, 0.206, 0.7281], ["Si", 0.6909, 0.6316, 0.5277], ["O", 0.7968, 0.1843, 0.6039], ["Si", 0.7736, 0.845, 0.4556], ["O", 0.7323, 0.8476, 0.325], ["O", 0.7376, 0.6006, 0.6512], ["O", 0.4527, 0.7781, 0.1583], ["O", 0.6217, 0.6298, 0.2533], ["O", 0.8956, 0.789, 0.4726], ["O", 0.3168, 0.1366, 0.7631], ["Si", 0.13, 0.7444, 0.2221], ["O", 0.8682, 0.4047, 0.6061], ["O", 0.5643, 0.0083, 0.4378], ["Sn", 0.4418, 0.9267, 0.5105], ["O", 0.8876, 0.6184, 0.2389], ["O", 0.1498, 0.7197, 0.8097]]}, "structure_after_r2scan": {"lattice_angstrom": [[11.574, 0.282, -0.063], [0.282, 11.848, 0.114], [-0.063, 0.114, 12.084]], "sites_fractional": [["O", 0.5223, 0.9651, 0.668], ["O", 0.1605, 0.6262, 0.1671], ["O", 0.79, 0.7705, 0.1151], ["Sn", 0.106, 0.3419, 0.9643], ["O", 0.3856, 0.9508, 0.1541], ["Sn", 0.2023, 0.5715, 0.7577], ["Sn", 0.75, 0.4636, 0.7269], ["O", 0.2588, 0.3414, 0.8721], ["O", 0.6388, 0.4447, 0.8605], ["O", 0.0353, 0.5714, 0.691], ["O", 0.6541, 0.3672, 0.6269], ["O", 0.5815, 0.2437, 0.8015], ["O", 0.8332, 0.3208, 0.8075], ["O", 0.0542, 0.7476, 0.3233], ["O", 0.3646, 0.4746, 0.4734], ["Sn", 0.7295, 0.5052, 0.2653], ["Si", 0.6025, 0.3209, 0.9124], ["Sn", 0.2086, 0.2516, 0.7316], ["O", 0.7825, 0.5834, 0.4329], ["Sn", 0.4176, 0.9933, 0.7904], ["O", 0.9588, 0.3701, 0.0343], ["Si", 0.4029, 0.1901, 0.5147], ["Si", 0.7519, 0.8735, 0.1988], ["Sn", 0.8094, 0.4175, 0.974], ["O", 0.4377, 0.3871, 0.6887], ["O", 0.3109, 0.2839, 0.5652], ["O", 0.3842, 0.6973, 0.3376], ["O", 0.5268, 0.199, 0.5914], ["Sn", 0.5046, 0.8774, 0.0511], ["O", 0.0394, 0.8099, 0.1111], ["O", 0.8537, 0.3808, 0.2432], ["O", 0.9522, 0.0461, 0.7212], ["Si", 0.3948, 0.6713, 0.961], ["O", 0.1611, 0.2146, 0.0614], ["O", 0.2604, 0.1577, 0.2564], ["O", 0.8019, 0.9606, 0.5177], ["Sn", 0.0324, 0.4411, 0.5775], ["O", 0.1011, 0.0347, 0.1725], ["Si", 0.3365, 0.4287, 0.5961], ["O", 0.3805, 0.7898, 0.5609], ["O", 0.2176, 0.4329, 0.0719], ["Si", 0.5499, 0.3006, 0.6809], ["O", 0.6248, 0.9151, 0.1558], ["O", 0.8401, 0.5337, 0.8503], ["O", 0.4839, 0.3267, 0.9809], ["Sn", 0.9608, 0.9297, 0.8358], ["Sn", 0.3982, 0.6403, 0.4963], ["Si", 0.1416, 0.162, 0.1829], ["Si", 0.8518, 0.6457, 0.1076], ["O", 0.7066, 0.2905, 0.9999], ["O", 0.1054, 0.51, 0.8849], ["O", 0.4212, 0.5678, 0.0547], ["Sn", 0.6918, 0.0864, 0.5219], ["O", 0.7143, 0.1954, 0.3967], ["Sn", 0.7956, 0.3234, 0.4832], ["Sn", 0.5803, 0.2814, 0.3041], ["O", 0.6716, 0.7768, 0.5121], ["O", 0.282, 0.7575, 0.9764], ["O", 0.2295, 0.8261, 0.2307], ["O", 0.4923, 0.9956, 0.9342], ["O", 0.5046, 0.7466, 0.9432], ["O", 0.5607, 0.5905, 0.4989], ["O", 0.2058, 0.419, 0.6642], ["O", 0.443, 0.2241, 0.3904], ["Sn", 0.9742, 0.6335, 0.8524], ["Si", 0.2138, 0.8225, 0.8719], ["O", 0.539, 0.1586, 0.2053], ["O", 0.0896, 0.4365, 0.2548], ["O", 0.3076, 0.8724, 0.7901], ["O", 0.6712, 0.4021, 0.393], ["O", 0.0372, 0.2292, 0.2493], ["Sn", 0.4621, 0.5807, 0.2235], ["O", 0.9482, 0.6349, 0.0158], ["Si", 0.1969, 0.496, 0.1941], ["Sn", 0.9444, 0.6514, 0.3925], ["O", 0.4002, 0.9194, 0.35], ["O", 0.9024, 0.7826, 0.8094], ["O", 0.9601, 0.3452, 0.4235], ["O", 0.5688, 0.4229, 0.2099], ["O", 0.0713, 0.2338, 0.8353], ["O", 0.8971, 0.0079, 0.9628], ["O", 0.0583, 0.2715, 0.628], ["Sn", 0.4102, 0.0753, 0.2633], ["O", 0.1172, 0.9167, 0.9062], ["O", 0.7605, 0.5414, 0.0847], ["Si", 0.9858, 0.3508, 0.2862], ["O", 0.0642, 0.547, 0.46], ["Sn", 0.3555, 0.4329, 0.9724], ["O", 0.35, 0.0688, 0.5176], ["O", 0.35, 0.5754, 0.8683], ["O", 0.3247, 0.4863, 0.2485], ["O", 0.8396, 0.9748, 0.192], ["O", 0.3224, 0.5748, 0.6398], ["Sn", 0.9762, 0.9648, 0.1015], ["Si", 0.3653, 0.8265, 0.2522], ["Sn", 0.9296, 0.2097, 0.7279], ["Si", 0.6852, 0.6379, 0.5236], ["O", 0.8058, 0.1902, 0.5964], ["Si", 0.783, 0.8407, 0.4618], ["O", 0.7606, 0.8343, 0.3284], ["O", 0.7242, 0.6084, 0.6498], ["O", 0.4417, 0.7536, 0.1589], ["O", 0.6161, 0.6328, 0.2583], ["O", 0.8986, 0.7677, 0.4969], ["O", 0.3238, 0.1312, 0.7531], ["Si", 0.1201, 0.7519, 0.208], ["O", 0.8662, 0.4162, 0.6043], ["O", 0.5728, 0.011, 0.4408], ["Sn", 0.4538, 0.9266, 0.5189], ["O", 0.8805, 0.6077, 0.2389], ["O", 0.1434, 0.7239, 0.8087]]}, "run_times": ["r²SCAN and HSE06 on the channel's crystal in our DFT code (4 atoms): 11 s on 16 vCPUs (Intel Xeon).", "melt, quench and vibrations of the glass with PET-MAD, 6 runs (111 atoms): 2,092 to 2,720 s each on 4 vCPUs (AMD EPYC).", "r²SCAN relaxation of the glass in our DFT code, 6 runs (111 atoms): 182 to 500 s each on 16 vCPUs (AMD EPYC, Intel Xeon).", "levels of the glass in our DFT code, once with HSE06 and twice with dielectric-dependent PBE0, 6 runs (111 atoms): 338 to 710 s each on 16 vCPUs (AMD EPYC, Intel Xeon).", "melt and quench of the insulator on the channel with PET-MAD, 10 runs (297 atoms): 666 to 2,923 s each on 16 vCPUs (AMD EPYC, Intel Xeon).", "r²SCAN relaxation of the stack in our DFT code, 10 runs (387 atoms): 395 to 970 s each on 16 vCPUs (AMD EPYC, Intel Xeon)."]}